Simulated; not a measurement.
{"material": "AlN with Ca on 4.17% of the cation sites and Si on 4.17% of the cation sites, stress-free", "series": ["AlN with 2 X on cation sites and 2 Si on cation sites, in a cell of 48 formula units, stress-free: the element X changes", "AlN with 2 Ca on cation sites and 2 X on cation sites, in a cell of 48 formula units, stress-free: the element X changes", "Wurtzites with 2 Ca on cation sites and 2 Si on cation sites, in a cell of 48 formula units, stress-free: the host changes", "AlN with n Ca on cation sites and n Si on cation sites, in a cell of 48 formula units, stress-free: the number n changes"], "method": "Plane-wave PAW DFT in our DFT code, with static nuclei, in a neutral periodic cell of 48 formula units, Al44Ca2Si2N48. Structures were searched with the learned potential PET-MAD, which also proposed the steps, and relaxed on r²SCAN+rVV10's forces at the k-point (¼, ¼, ¼). Values in r²SCAN, PBEsol and LDA are each relaxed again in that functional, on its own lattice, and HSE06's are single points on the r²SCAN+rVV10 structures. Energies, gaps and charges are taken on four k-points that include Γ, after a search for lower electronic states, which also tries spin in the main method, and in the others if the gap is narrow. A gap is between the last filled and the first empty level there, a defect's included. The smooth cutoff is centred at 570 eV, or 510 eV in HSE06. The cell's size and c/a are free, and it keeps its hexagonal shape. The cations are in one fixed quasi-random arrangement. Coordinations are Hoppe's effective ones, with their weighted bond lengths. The dopants' and vacancies' sites aren't searched again in the reversed state, so it can differ in energy. Uniform reversal is a climbing elastic band on which the columns of atoms along c are held in step. The atoms are otherwise free. A barrier is its top over the starting state. That top wasn't tested for a second unstable direction, so a lower way may lie beside it. The polarisation is half the charge that a reversal moves along c, by Berry phases. Those phases, and the images' and the reversed state's energies, are at (¼, ¼, ¼). The steepest slope is the field along c at which the band's own path would run downhill throughout. Nothing is relaxed in a field, so it only estimates the intrinsic coercive field. Real films switch by nuclei and moving walls, at lower fields. The free path holds no atoms, and its barrier depends on the cell's size. It was searched with PET-MAD, on which its way between the saddles rests. The other methods have only the saddle that is highest in the main one.", "known_errors": ["The checks against measurements give mean differences, for r²SCAN+rVV10 unless another method is named. Our marks were set beforehand. A value's is in brackets, and changes between compositions or stresses have to be within 50% of their size, with 80% going the right way.", "The polarisation, against the remanent one of AlScN, AlBN, AlYN, AlGdN, GaScN and ZnMgO films: 7% off on 15 values (mark 10%); the changes are 37% off; 6 of 6 go the right way. This met our marks.", "The steepest slope of a uniform reversal's energy against its polarisation, in stress-free cells, against alloy films' coercive fields: 4.0 times as large on 9 values (mark 50%). This missed our marks. In clamped AlScN it's 6 times. Films switch by nuclei and moving walls.", "That slope's relative changes, against those of coercive fields: the changes are 39% off; 12 of 14 go the right way. This met our marks.", "Barriers have no measured values. Other dopants weren't checked, nor the effects of vacancies.", "VASP's r²SCAN+rVV10 differs by 1% on 6 barriers (of 228 meV per formula unit on average).", "In undoped crystals, on 24 barriers (of 409 meV per formula unit on average), the differences from the RPA are 3% for r²SCAN+rVV10, 4% for r²SCAN, 8% for PBEsol, 4% for LDA and 2% for HSE06.", "The free path is searched twice, the second time harder, and the lower sound one is kept. ", "Our DFT code warns that the Berry phases' mesh is coarse, but 2×2×4 k-points changed 7 polarisations by 0.2% at most.", "Another quasi-random arrangement of the dopants changed 12 uniform barriers by 4% on average, and 19 meV per formula unit at most."], "starting_state": {"r²SCAN+rVV10": {"a_A": 3.122, "c_A": 5.0, "c_over_a": 1.601, "mean_u": 0.3818, "least_and_most_buckling_of_a_column_A": [0.38, 0.7], "volume_per_cation_site_A3": 21.11, "by_element": {"Al": {"coordination": 4.0, "bond_A": 1.892, "bader_charge_e": 2.5}, "Ca": {"coordination": 4.0, "bond_A": 2.214, "bader_charge_e": 1.42}, "Si": {"coordination": 4.0, "bond_A": 1.776, "bader_charge_e": 3.15}, "N": {"coordination": 3.8, "bond_A": 1.887, "bader_charge_e": -2.48}}}, "gap_eV": {"r²SCAN+rVV10": 4.18, "HSE06": 4.97}}, "uniform_reversal": {"by the layered hexagonal structure": {"motion": "Each buckled layer flattens, and buckles the other way.", "barrier_meV_per_formula_unit": {"r²SCAN+rVV10": 248.2, "r²SCAN": 257.4, "PBEsol": 210.3, "LDA": 208.9, "HSE06": 245.7}, "polarisation_uC_per_cm2": {"r²SCAN+rVV10": 133.6, "r²SCAN": 133.4, "PBEsol": 132.5, "LDA": 134.6}, "steepest_slope_as_a_field_there_and_back_MV_per_cm": {"r²SCAN+rVV10": [33.3, 33.5], "r²SCAN": [34.0, 34.2], "PBEsol": [28.7, 29.0], "LDA": [29.3, 29.5]}, "reversed_state's_energy_meV_per_formula_unit": {"r²SCAN+rVV10": 2.6, "r²SCAN": 2.5, "PBEsol": 2.5, "LDA": 2.6}, "r²SCAN+rVV10": {"anions'_mean_travel_against_the_cations_A": 1.183, "effective_charge_of_an_anion_over_that_travel_e": -2.98, "images": {"charge_switched_uC_per_cm2": [0.0, 8.0, 20.7, 39.9, 67.5, 104.1, 137.5, 165.5, 201.4, 228.5, 247.1, 259.4, 267.2], "energy_meV_per_formula_unit": [0.0, 18.6, 72.7, 150.0, 220.1, 245.8, 243.5, 248.4, 221.2, 149.7, 73.4, 20.9, 2.6], "largest_force_left_eV_per_A": 0.06}}, "top": {"r²SCAN+rVV10": {"a_A": 3.289, "c_A": 4.254, "c_over_a": 1.293, "mean_u": 0.5263, "least_and_most_buckling_of_a_column_A": [-0.13, -0.08], "volume_per_cation_site_A3": 19.93, "by_element": {"Al": {"coordination": 4.3, "bond_A": 1.933, "bader_charge_e": 2.52}, "Ca": {"coordination": 4.8, "bond_A": 2.191, "bader_charge_e": 1.38}, "Si": {"coordination": 4.2, "bond_A": 1.834, "bader_charge_e": 3.13}, "N": {"coordination": 4.3, "bond_A": 1.931, "bader_charge_e": -2.5}}}, "gap_eV": {"r²SCAN+rVV10": 3.56, "HSE06": 4.28}}}}, "lowest_free_path_found": {"search": "PET-MAD relaxed 10 paths, towards 1 reversed state. The one that was kept, by its r²SCAN+rVV10 top, began as the route by the layered hexagonal structure, taken by single columns. It has 22 high summits in PET-MAD, of which r²SCAN+rVV10 refined 1.", "barrier_meV_per_formula_unit": {"r²SCAN+rVV10": 87.8, "r²SCAN": 84.8, "PBEsol": 85.0, "LDA": 88.1, "HSE06": 85.3}, "r²SCAN+rVV10": {"barrier_eV_per_cell": 4.21, "barrier_over_the_lowest_uniform_one": 0.35, "columns_at_the_top": {"under a fifth of the way": 17, "on their way": 2, "over four fifths of the way": 5}}, "top": {"r²SCAN+rVV10": {"a_A": 3.131, "c_A": 5.055, "c_over_a": 1.615, "mean_u": 0.4394, "least_and_most_buckling_of_a_column_A": [-0.65, 0.72], "volume_per_cation_site_A3": 21.46, "by_element": {"Al": {"coordination": 3.9, "bond_A": 1.886, "bader_charge_e": 2.5}, "Ca": {"coordination": 3.9, "bond_A": 2.232, "bader_charge_e": 1.43}, "Si": {"coordination": 3.7, "bond_A": 1.784, "bader_charge_e": 3.11}, "N": {"coordination": 3.8, "bond_A": 1.883, "bader_charge_e": -2.48}}}, "gap_eV": {"r²SCAN+rVV10": 3.89, "HSE06": 4.69}}}, "changes": {"from": "AlN, stress-free", "the barrier to uniform reversal by the layered hexagonal structure, in meV per formula unit": {"r²SCAN+rVV10": 22.0, "r²SCAN": 22.6, "PBEsol": 15.8, "LDA": 14.8, "HSE06": 22.1, "methods_agree_on_the_sign": "yes"}, "the barrier on the lowest free path found, in meV per formula unit": {"r²SCAN+rVV10": -7.2, "r²SCAN": -6.6, "PBEsol": -7.5, "LDA": -7.9, "HSE06": -6.7, "methods_agree_on_the_sign": "yes"}, "the polarisation that reverses by the layered hexagonal structure, in μC/cm²": {"r²SCAN+rVV10": -1.4, "r²SCAN": -1.3, "PBEsol": -1.3, "LDA": -1.4, "methods_agree_on_the_sign": "yes"}}, "r²SCAN+rVV10_structure_at_the_top_by_the_layered_hexagonal_structure": {"cell_A": [[9.868, 0.0, 0.0], [0.0, 11.395, 0.0], [0.0, 0.0, 8.509]], "fractional_positions": {"Al": "0.9992 0.0009 0.9665; 0.1664 0.2509 0.9654; 0.9994 0.1681 0.2126; 0.1651 0.4177 0.2106; 0.9975 0.0007 0.4613; 0.1660 0.2556 0.4620; 0.0002 0.1677 0.7154; 0.1624 0.4179 0.7173; 0.9982 0.4993 0.9643; 0.1641 0.7497 0.9656; 0.9976 0.6642 0.2132; 0.1638 0.9153 0.2129; 0.9991 0.5003 0.4627; 0.1602 0.7460 0.4618; 0.9994 0.6648 0.7141; 0.1614 0.9152 0.7145; 0.3321 0.9985 0.9659; 0.5009 0.2463 0.9664; 0.3328 0.1689 0.2133; 0.4992 0.4200 0.2129; 0.5007 0.2520 0.4607; 0.3319 0.1651 0.7142; 0.3312 0.5024 0.9610; 0.5010 0.7482 0.9613; 0.3331 0.6664 0.2126; 0.5036 0.9141 0.2118; 0.5053 0.7444 0.4672; 0.3286 0.6704 0.7158; 0.5033 0.9149 0.7156; 0.6684 0.9986 0.9659; 0.8326 0.2493 0.9647; 0.6676 0.1659 0.2143; 0.8343 0.4163 0.2157; 0.6696 0.9976 0.4619; 0.8332 0.2482 0.4633; 0.6681 0.1610 0.7141; 0.8373 0.4157 0.7121; 0.6714 0.5018 0.9605; 0.8348 0.7520 0.9610; 0.8325 0.9172 0.2148; 0.6709 0.5032 0.4667; 0.8344 0.7521 0.4675; 0.6721 0.6702 0.7131; 0.8358 0.9188 0.7126", "Ca": "0.3334 0.9994 0.4652; 0.5004 0.4159 0.7164", "Si": "0.3307 0.5022 0.4630; 0.6690 0.6668 0.2136", "N": "0.9983 0.0017 0.2245; 0.1639 0.2530 0.2255; 0.0015 0.1682 0.4771; 0.1723 0.4247 0.4743; 0.9983 0.0027 0.7299; 0.1651 0.2528 0.7286; 0.9996 0.1680 0.9771; 0.1667 0.4190 0.9780; 0.9995 0.4996 0.2273; 0.1648 0.7469 0.2254; 0.9960 0.6637 0.4760; 0.1440 0.9041 0.4775; 0.9991 0.4988 0.7264; 0.1636 0.7492 0.7288; 0.9972 0.6655 0.9778; 0.1616 0.9139 0.9779; 0.3344 0.9972 0.2082; 0.5029 0.2516 0.2246; 0.3320 0.1893 0.4762; 0.4940 0.4269 0.4584; 0.3309 0.9961 0.7413; 0.5020 0.2278 0.7319; 0.3310 0.1687 0.9805; 0.5001 0.4210 0.9907; 0.3290 0.5020 0.2360; 0.5099 0.7415 0.2267; 0.3330 0.6606 0.4724; 0.5215 0.9023 0.4792; 0.3119 0.5116 0.7185; 0.5011 0.7445 0.7273; 0.3334 0.6676 0.9801; 0.5038 0.9121 0.9760; 0.6672 0.9993 0.2248; 0.8331 0.2505 0.2283; 0.6669 0.1652 0.4741; 0.8337 0.4149 0.4727; 0.6708 0.9969 0.7297; 0.8323 0.2501 0.7261; 0.6695 0.1647 0.9806; 0.8337 0.4153 0.9814; 0.6708 0.5113 0.2277; 0.8251 0.7458 0.2281; 0.6711 0.6662 0.4693; 0.8345 0.9172 0.4733; 0.6901 0.5124 0.7281; 0.8354 0.7533 0.7257; 0.6693 0.6683 0.9867; 0.8346 0.9152 0.9808"}}, "run_times": ["one route's r²SCAN+rVV10 relaxations and elastic bands in our DFT code, with starts and steps from PET-MAD (96 atoms): 634 s on 8 vCPUs (AMD EPYC).", "a search for paths with PET-MAD, and its r²SCAN+rVV10 saddles in our DFT code, 2 runs (96 atoms): 1,833 to 4,832 s each on 16 vCPUs (AMD EPYC).", "r²SCAN+rVV10 single points in our DFT code, with a search for lower electronic states and Bader charges (96 atoms): 166 s on 16 vCPUs (AMD EPYC).", "the phases, bands and saddle relaxed again in r²SCAN, in our DFT code, with steps from PET-MAD (96 atoms): 245 s on 8 vCPUs (AMD EPYC).", "r²SCAN single points in our DFT code, with a search for lower electronic states (96 atoms): 43 s on 16 vCPUs (AMD EPYC).", "the phases, bands and saddle relaxed again in PBEsol, in our DFT code, with steps from PET-MAD (96 atoms): 369 s on 8 vCPUs (AMD EPYC).", "PBEsol single points in our DFT code, with a search for lower electronic states (96 atoms): 27 s on 16 vCPUs (AMD EPYC).", "the phases, bands and saddle relaxed again in LDA, in our DFT code, with steps from PET-MAD (96 atoms): 221 s on 8 vCPUs (AMD EPYC).", "LDA single points in our DFT code, with a search for lower electronic states (96 atoms): 28 s on 16 vCPUs (AMD EPYC).", "HSE06 single points in our DFT code, with a search for lower electronic states (96 atoms): 37 s on one H200.", "r²SCAN+rVV10 single points in our DFT code, with a search for lower electronic states and Berry phases (96 atoms): 96 s on 16 vCPUs (AMD EPYC).", "r²SCAN single points in our DFT code, with a search for lower electronic states and Berry phases (96 atoms): 70 s on 16 vCPUs (AMD EPYC).", "PBEsol single points in our DFT code, with a search for lower electronic states and Berry phases (96 atoms): 55 s on 16 vCPUs (AMD EPYC).", "LDA single points in our DFT code, with a search for lower electronic states and Berry phases (96 atoms): 45 s on 16 vCPUs (AMD EPYC)."]}